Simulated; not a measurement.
{"formula": "FeP", "space_group": "Pnma", "property": "plasma frequency and Fermi velocity", "method": {"name": "r²SCAN", "program": "The DFT code and BoltzTraP2 26.3.1", "known_error": "In our tests on 28 metals, its plasma frequencies missed the measured ones by 13% in the median and were mostly too high, most of all in the magnets Fe and FeSn, at 1.7 and 2.6 times the measured."}, "notes": ["BoltzTraP2 interpolated the bands from 360 irreducible k-points. The sums over the Fermi surface are at 300 K, without spin–orbit coupling. The plasma frequency is Drude's, unscreened. All electrons are taken to have one mean free path λ, which isn't calculated. Correlations that make electrons heavier are left out.", "These are the figures of the magnetic order that is given, and can change much with that order.", "The remaining notes are on the crystal's structure and ground state.", "r²SCAN can give a metal moments that are too large, or that the real one lacks, and can choose the wrong order."], "caution": "Some of these results are doubtful; see the notes after them.", "values": {"plasma_frequency_eV": 1.19, "rms_fermi_velocity_1e5_m_per_s": 2.4, "resistivity_times_mean_free_path_1e-16_ohm_m2": 94.9, "lowest_plasma_frequency_eV": 1.04, "highest_plasma_frequency_eV": 1.39, "resistivity_times_mean_free_path_along_best_axis_1e-16_ohm_m2": 77.7, "resistivity_times_mean_free_path_along_worst_axis_1e-16_ohm_m2": 146}, "structure": {"cell": {"a": 5.164, "b": 3.058, "c": 5.743}, "sites": [["Fe", "4c", 0.0002, 0.25, 0.2022], ["P", "4c", 0.1924, 0.25, 0.5682]], "relaxed_in": "r²SCAN", "starting_structure": "a calculated one from the Materials Project"}, "ground_state": {"method": "r²SCAN", "program": "dft", "energy_above_hull_meV_per_atom": 0, "magnetic_order": "antiferromagnetic"}, "notes_on_the_results": {"notes": ["The plasma frequency is 1.39 eV along c, 1.12 along b and 1.04 along a, with a root mean square of 1.19.", "The resistivity times λ is 77.7 × 10⁻¹⁶ Ω m² along c, 83.9 along b and 146 along a, with a harmonic mean of 94.9.", "In this method it has few carriers, whose number rests on a slight overlap of the bands, so these figures are only rough."]}, "run_times": {"this_property": ["r²SCAN single point with band energies, 3 runs (8 atoms, 924 k-points, spin-polarised): from 41 s (bands at 320 k-points) to 50 s (bands at 150 k-points) on 16 vCPUs (AMD EPYC), summing to 2.2 min.", "BoltzTraP2, band interpolation and Boltzmann transport, 2 runs (8 atoms, 8 bands): 4 s (150 irreducible k-points) and 5 s (360 irreducible k-points) on 4 vCPUs (Intel Xeon).", "Together these used 36 vCPU-minutes."]}}